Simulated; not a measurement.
{"step": "Mo((CH3)3CN)2(N(CH3)2)2* + O* → Mo((CH3)3CN)2(CH3NCH2)(N(CH3)2)* + OH*", "face": "Mo(111)", "about": "Part of a network of reactions for the thermal atomic layer deposition of Mo on itself. The slab was cut from the crystal at rev-vdW-DF2's lattice (a = 3.149 Å), and is 9.7 Å thick, with its lowest 50% of atoms held. In rev-vdW-DF2 its surface energy is 8% above that of the lowest face that was tried, (110). In rev-vdW-DF2's tests of this slab with Cl, CO and an adatom, a finer k-mesh than the energies' moved an energy of adsorption by up to 0.03 eV (1.5%), a wider cell (where the site was the same) by 0.010 eV (0.6%), and more held layers by 0.06 eV (3.7%), where the percentages are of those energies' mean size.", "method": "Plane-wave PAW DFT in our DFT code. rev-vdW-DF2 made the structures and vibrations, from starts that learned potentials proposed, and r²SCAN+rVV10, optB88-vdW and RPBE are single points on those structures. optB88-vdW is close kin to rev-vdW-DF2, so their agreement shows little, and RPBE has no dispersion, so it binds large fragments too weakly. A star marks what is adsorbed. Each fragment is alone in its cell on a clean face, where a film that grows is crowded and rough. Energies are electronic, with no zero-point energy unless they say so. The slab is Mo108, with its lowest 54 atoms held, in a cell of 1.55 nm² by 27.5 Å, with a dipole correction. Its k-mesh is 2×2 shifted for structures and 2×2 shifted for energies, which are extrapolated from a Gaussian smearing of 0.2 eV. Each energy had a search for lower electronic states. rev-vdW-DF2's also tested for a magnet, and the other methods have spin only where it found one. Wavenumbers are with the slab held still, so by the reduced mass the stretch of a bond to one of its atoms is too low, by up to about half where that atom is much the lighter. Reactants and products are each at their lowest found, and apart, from runs that aren't among those timed here. For a metal complex that any cycle doses, a whole silane, H2, O2, O3 and N2O, that is only among the forms in which it lands from the gas. Atoms count as bonded within 1.22 times the sum of their covalent radii plus 0.1 Å, and hollows of different stacking aren't told apart.", "search": "The learned potential PET-MAD began 18 scans and 40 guesses with the bonds half made, and refined the lowest, which it also tried at 24 other places. Another learned potential climbed from 32 copies of the lowest tops. DFT tried 1 of the lowest paths, and a lower one may exist. Moves between sites and conformers are taken to be faster than the step. One calculator jumped between all these structures, which is the likely cause of any warning on its trajectory's energy.", "known_errors": ["Against 15 barriers of small molecules on Ru, Rh, Ir and NiAl, derived from measurements (three are those of functionals that match molecular beams, one of them RPBE), the mean absolute error was 0.41 eV (46% of the mean size) in rev-vdW-DF2, 0.50 (55%) in r²SCAN+rVV10, 0.35 (39%) in optB88-vdW and 0.16 (18%) in RPBE. On average rev-vdW-DF2 put the 7 from the gas 0.56 eV (77%) too low, the 5 splittings on the surface 0.29 eV (31%) too low and the 3 recombinations 0.28 eV (22%) too high. In rev-vdW-DF2, 29 differences between them of over 0.2 eV (0.87 on average) were 58% off, and 86% had the right sign. So rev-vdW-DF2 missed our pass mark (0.2 eV and 25%, with differences under 50% off and 85% right in sign). RPBE met it. Trends between faces are barely tested. No measured case had a halogen, a precursor or a large ligand, or was on Mo or a silicide.", "In all 26 whole reactions that were checked against tabulated enthalpies (of metal halides, carbonyls and RuO₄), all four methods put the way from the gaseous precursor to the film too far uphill, by a mean 1.6 to 1.9 eV a molecule (47% to 57% of the mean size). Their spread doesn't show this error, and how it's shared among the steps is unknown.", "A random 162 steps were searched again on PET-MAD alone, about three times as hard and from another seed. In rev-vdW-DF2 its top was over 0.1 eV lower (about 14% of a typical barrier) in 24, and that much higher in 11. Only 10 of the lower ones were converged saddles that lead to the products, and those were at most 0.5 eV lower.", "As a test of the program alone, VASP made r²SCAN+rVV10 single points on the same structures for 1099 steps of smaller fragments without spin. Its barriers differed from our DFT code's by a mean 0.004 eV (0.6% of their mean size), and by at most 0.03."], "outcome": "The top is a saddle that was converged on DFT's forces, with a negative curvature along its mode. DFT relaxations from its two sides gave the structures before and after it. Those could stop at 0.05 eV/Å, so either may be a shelf and no true minimum.", "top_above_the_reactants_eV": {"rev-vdW-DF2": 0.58, "r²SCAN+rVV10": 0.61, "optB88-vdW": 0.61, "RPBE": 0.48, "range": "0.13 eV, 23% of their mean size (0.03 eV without RPBE)"}, "reaction_energy_eV": {"rev-vdW-DF2": -0.22, "r²SCAN+rVV10": -0.26, "optB88-vdW": -0.18, "RPBE": -0.31, "range": "0.13 eV, 54% of their mean size (0.08 eV without RPBE)", "signs": "agree"}, "rates": {"about": "By transition-state theory, at kT/h over the highest in free energy of the top and the two sides, with no tunnelling, diffusion or count of equivalent paths. Where two fragments meet, a constant is per site, and is to be multiplied by both coverages. The adsorbate's atoms vibrate harmonically on a rigid slab, with imaginary modes and those under 50 cm⁻¹ raised to that, which understates the entropy of what is loosely bound.", "°C": [200, 300, 400], "forward": {"rev-vdW-DF2_zero_point_change_to_the_top_eV": -0.11, "rev-vdW-DF2_prefactor_over_the_top_at_300_°C_per_s": "1.9e+12", "log10_rate_constant_per_s": {"rev-vdW-DF2": [7.2, 8.1, 8.8], "r²SCAN+rVV10": [6.9, 7.9, 8.6], "optB88-vdW": [6.9, 7.9, 8.6], "RPBE": [8.4, 9.1, 9.6], "range": [1.5, 1.2, 1.0], "range_without_RPBE": [0.3, 0.2, 0.2]}}, "backward": {"rev-vdW-DF2_zero_point_change_to_the_top_eV": -0.05, "rev-vdW-DF2_prefactor_over_the_top_at_300_°C_per_s": "1.1e+12", "log10_rate_constant_per_s": {"rev-vdW-DF2": [4.1, 5.5, 6.4], "r²SCAN+rVV10": [3.4, 4.9, 5.9], "optB88-vdW": [4.1, 5.5, 6.5], "RPBE": [4.2, 5.6, 6.5], "range": [0.8, 0.7, 0.6], "range_without_RPBE": [0.7, 0.6, 0.6]}}}, "in_rev-vdW-DF2": {"apart": {"Mo((CH3)3CN)2(N(CH3)2)2*": "Mo to 7 Mo; N to 2 Mo (×2); C to 1 Mo (×2); H to 1 Mo (×2); N to 1 Mo (×2)", "O*": "O to 4 Mo", "Mo((CH3)3CN)2(CH3NCH2)(N(CH3)2)*": "Mo to 7 Mo; C to 2 Mo; N to 1 Mo (×2); N to 2 Mo (×2); C to 1 Mo (×2); H to 1 Mo (×2)", "OH*": "O to 2 Mo"}, "along_the_path": {"before": {"eV_against_the_top_on_the_structures_mesh": -0.42, "parting_C30–H32_Å": 1.16, "forming_H32–O48_Å": 2.01, "bonded": "Mo to 7 Mo; C to 1 Mo (×2); H to 1 Mo (×2); N to 2 Mo (×2); N to 1 Mo (×2); O to 2 Mo"}, "top": {"eV_against_the_top_on_the_structures_mesh": 0.0, "parting_C30–H32_Å": 1.43, "forming_H32–O48_Å": 1.28, "bonded": "Mo to 7 Mo; C to 1 Mo (×2); H to 1 Mo; N to 2 Mo (×2); N to 1 Mo (×2); O to 2 Mo"}, "after": {"eV_against_the_top_on_the_structures_mesh": -0.4, "parting_C30–H32_Å": 2.17, "forming_H32–O48_Å": 0.98, "bonded": "Mo to 7 Mo; C to 1 Mo (×2); H to 1 Mo; N to 2 Mo (×2); N to 1 Mo (×2); O to 2 Mo"}}, "at_the_top": {"bonds_to_the_slab_Å": {"Mo1–Mo(s)": [2.67, 2.74, 2.85, 3.02, 3.05, 3.21, 3.39], "C7–Mo(s)": [2.59], "H10–Mo(s)": [2.13], "N15–Mo(s)": [2.12, 2.12], "N29–Mo(s)": [2.12, 2.13], "C30–Mo(s)": [2.28], "N34–Mo(s)": [2.18], "N43–Mo(s)": [2.15], "O48–Mo(s)": [2.0, 2.08]}, "own_bonds_Å": {"C2–C6": 1.54, "C6–C7": 1.54, "C6–C11": 1.54, "Mo1–N15": 2.14, "C6–N15": 1.51, "C16–C20": 1.56, "C20–C21": 1.54, "C20–C25": 1.54, "Mo1–N29": 2.2, "C20–N29": 1.51, "Mo1–N34": 2.16, "C30–N34": 1.45, "N34–C35": 1.48, "Mo1–N43": 2.36, "C39–N43": 1.48, "N43–C44": 1.48}, "bader_charge_e": -2.89, "bader_charges_e": {"Mo1": 1.08, "C2": -0.01, "C6": 0.34, "C7": -0.07, "C11": 0.02, "N15": -1.16, "C16": -0.08, "C20": 0.33, "C21": 0.02, "C25": -0.01, "N29": -1.19, "C30": 0.0, "N34": -1.09, "C35": 0.32, "C39": 0.28, "N43": -1.09, "C44": 0.27, "O48": -1.1}, "work_function_eV": {"clean": 4.27, "with_it": 3.18}, "d_band_centre_of_the_bonded_atoms_when_clean_eV": -0.16, "largest_move_of_a_slab_atom_Å": 0.26, "wavenumbers_cm-1": "1385i 59 85 93 101 116 130 135 139 142 156 160 168 168 181 184 198 206 211 211 234 237 245 250 255 266 273 280 289 296 309 328 338 363 366 374 397 406 416 420 429 435 481 487 490 497 510 521 523 534 552 565 605 750 763 839 851 854 875 875 883 893 911 944 951 953 969 978 988 992 1015 1029 1056 1085 1087 1097 1110 1119 1123 1137 1163 1173 1176 1181 1193 1230 1278 1295 1329 1334 1349 1354 1360 1363 1376 1391 1397 1401 1406 1407 1417 1421 1422 1425 1430 1434 1436 1440 1444 1445 1453 1465 1468 1481 1506 2613 2694 2825 2836 2851 2854 2860 2870 2895 2899 2909 2910 2948 2950 2951 2956 2959 2967 2976 2983 3019 3030 3033 3054 3063 3070 3090 3101 3105", "structure_Å": "Mo1 0.00 0.00 1.30; C2 3.79 0.68 2.89; H3 4.60 0.48 3.61; H4 4.26 1.04 1.95; H5 3.18 1.48 3.31; C6 2.98 -0.60 2.64; C7 4.02 -1.70 2.42; H8 3.55 -2.68 2.14; H9 4.59 -1.90 3.34; H10 4.78 -1.33 1.68; C11 2.20 -0.92 3.94; H12 2.84 -0.69 4.80; H13 1.29 -0.31 4.02; H14 1.91 -1.97 3.99; N15 2.10 -0.42 1.43; C16 -0.46 4.21 2.52; H17 0.01 5.22 2.50; H18 -1.12 4.23 3.40; H19 -1.15 4.08 1.65; C20 0.62 3.09 2.57; C21 0.54 2.34 3.91; H22 0.43 3.06 4.74; H23 1.46 1.77 4.10; H24 -0.30 1.64 3.95; C25 1.98 3.82 2.54; H26 2.10 4.42 3.45; H27 2.03 4.50 1.67; H28 2.82 3.12 2.45; N29 0.48 2.15 1.40; C30 0.75 -3.08 2.17; H31 1.79 -2.84 1.95; H32 0.55 -4.30 1.44; H33 0.68 -3.72 3.06; N34 -0.13 -1.93 2.26; C35 -0.99 -2.10 3.45; H36 -1.78 -2.85 3.31; H37 -0.36 -2.42 4.30; H38 -1.44 -1.14 3.73; C39 -2.55 1.60 2.91; H40 -3.63 1.84 2.83; H41 -1.98 2.49 2.64; H42 -2.34 1.37 3.98; N43 -2.20 0.45 2.05; C44 -3.23 -0.57 2.34; H45 -2.98 -1.53 1.85; H46 -3.32 -0.75 3.43; H47 -4.22 -0.23 1.98; O48 0.65 -5.55 1.20; Mo(s) -0.14 -0.01 -1.43; Mo(s) -0.15 2.60 -0.56; Mo(s) 2.10 -1.27 -0.51; Mo(s) -2.41 -1.26 -0.72; Mo(s) -2.45 1.29 0.09; Mo(s) -0.31 -2.61 0.20; Mo(s) 2.06 1.32 0.22; Mo(s) 4.43 -2.63 0.04; Mo(s) -0.18 -5.16 -0.66; Mo(s) 2.06 -6.40 0.07"}}, "notes": ["Whatever has over nine atoms other than H is in a wider cell than the rest. Each energy is taken against its own cell's clean slab."], "run_times": ["a search for a fragment's poses with the learned potential PET-MAD (155 atoms): 8,949 s on 16 vCPUs (Intel Xeon).", "a search for a step's saddles with the learned potential PET-MAD (156 atoms): 2,672 s on 16 vCPUs (AMD EPYC).", "rev-vdW-DF2 search for a saddle and its ends in our DFT code, with the learned potential PET-MAD choosing the steps (156 atoms): 1,985 s on 16 vCPUs (Intel Xeon).", "rev-vdW-DF2 relaxation of a slab in our DFT code (108 atoms): 110 s on 16 vCPUs (AMD EPYC).", "rev-vdW-DF2 single point on a slab in our DFT code, with a search for lower electronic states, 3 runs (108 to 156 atoms): 54 to 935 s each on 16 vCPUs (AMD EPYC).", "r²SCAN+rVV10 single point on a slab in our DFT code, with a search for lower electronic states, 2 runs (108 to 156 atoms): 330 to 511 s each on 16 vCPUs (Intel Xeon).", "optB88-vdW single point on a slab in our DFT code, with a search for lower electronic states, 2 runs (108 to 156 atoms): 64 to 140 s each on 16 vCPUs (AMD EPYC, Intel Xeon).", "RPBE single point on a slab in our DFT code, with a search for lower electronic states, 2 runs (108 to 156 atoms): 70 to 89 s each on 16 vCPUs (AMD EPYC, Intel Xeon).", "searches for saddles and their ends with a learned potential, and not DFT (156 atoms): 30 s on one shared H100.", "rev-vdW-DF2 force constants of an adsorbate by finite differences in our DFT code, 8 runs (156 atoms): 1,458 to 2,885 s each on 16 vCPUs (AMD EPYC, Intel Xeon)."]}